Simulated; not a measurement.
{"formula": "Na2TmSbTe4", "space_group": "P2/m", "property": "effective masses", "method": {"name": "r²SCAN+rVV10 without spin–orbit coupling or phonons, as the bare bands' conductivity masses, averaged over each edge's carriers at 300 K", "program": "Our DFT code and BoltzTraP2 26.3.1", "known_error": "We have no test with 4f electrons in the core, and in our tests against HSE06 with spin–orbit coupling, r²SCAN's mean masses were 8% off for the electrons of 12 semiconductors and 13% off for the holes of nine, which were mostly too light."}, "notes": ["A carrier's mass is the harmonic mean over directions.", "The distance to the next band is the least at one k-point, among the states within 0.1 eV of the edge.", "Spin–orbit coupling on its heavy atoms can change the masses markedly.", "Real 4f levels, which are left out, can lie within the gap, and then take the place of a band edge.", "Coordinates of k are in the reciprocal axes of the conventional cell.", "The remaining notes are on the crystal's structure and ground state.", "Tm is calculated as trivalent, with its 4f electrons held in the core, so their moment and levels are left out. Its PAW file is pslibrary's, regenerated with an added f projector that was set by agreement with VASP.", "Tm's empty 4f level may really lie below the conduction band, and narrow the gap.", "The gap in r²SCAN+rVV10 is typically 20 to 30% too narrow, by our tests.", "The ground state's values with spin–orbit coupling are our DFT code's without it, plus the changes that VASP finds in r²SCAN, since our DFT code can't add it with our PAW files that hold 4f electrons in the core."], "values": {"electron_mass_mₑ": 0.23, "electron_masses_by_direction_mₑ": {"along b": 0.14, "at 3° from a": 0.28, "at 3° from the normal to the ab plane": 0.45}, "electron_density_of_states_mass_mₑ": 0.27, "effective_density_of_conduction_states_at_300_K_per_cm3": 3.5e+18, "conduction_bottom_at": "zone-boundary point k = (0.5, 0, 0)", "distance_to_the_next_conduction_band_eV": 0.79, "hole_mass_mₑ": 0.35, "hole_masses_by_direction_mₑ": {"at 9° from a": 0.17, "at 9° from the normal to the ab plane": 0.8, "along b": 0.84}, "hole_density_of_states_mass_mₑ": 0.47, "effective_density_of_valence_states_at_300_K_per_cm3": 8.1e+18, "valence_top_at": "zone-boundary point k = (0, 0.5, 0)", "distance_to_the_next_valence_band_eV": 0.85}, "structure": {"cell": {"a": 7.603, "b": 4.362, "c": 7.831, "beta": 108.65}, "sites": [["Na", "1a", 0, 0, 0], ["Na", "1e", 0.5, 0.5, 0], ["Tm", "1f", 0, 0.5, 0.5], ["Sb", "1g", 0.5, 0, 0.5], ["Te", "2m", 0.2422, 0, 0.731], ["Te", "2n", 0.2531, 0.5, 0.2671]], "relaxed_in": "r²SCAN+rVV10", "starting_structure": "a calculated one from the Alexandria database"}, "ground_state": {"method": "r²SCAN+rVV10", "program": "our DFT code", "energy_above_hull_meV_per_atom": 4, "magnetic_order_without_4f_moments": "none"}, "run_times": {"this_property": ["Our DFT code, r²SCAN+rVV10 single point with band energies, 5 runs (8 atoms, 36 k-points): from 9 s (bands at 72 k-points) to 16 s (bands at 266 k-points) on 16 vCPUs (Intel Xeon), summing to 66 s.", "BoltzTraP2, band interpolation and Boltzmann transport (8 atoms, 3 bands, 588 irreducible k-points): 10 s on 4 vCPUs (Intel Xeon).", "Together these used 18 vCPU-minutes."]}}